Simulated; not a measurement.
{"formula": "SrCaSn", "space_group": "Pnma", "property": "point defect", "of": {"defect": "interstitial Ca"}, "method": {"name": "r²SCAN supercell at one k-point, searched from several starting structures in PBEsol, corrected for its size, and set against HSE06's band edges", "program": "VASP 6.6.1, with our DFT code for the band edges and the permittivity, and pydefect 0.10.1 for the correction"}, "notes": ["Charges from +2 to 0 were calculated, in a supercell of 48 atoms whose images lie 12.8 Å apart. There, at one mean-value k-point, away from Γ, VASP relaxed eight defect structures with PBEsol, and then, with r²SCAN, the best at each charge that the defect held. A relaxation stops, often at its first step in the second functional, once it is predicted to gain under 4 meV more in the first or 8 meV in the second, and that gain is counted. One that runs out of steps may have up to 50 meV left. The size correction (after Kumagai and Oba) uses a static permittivity of 22 to 23 by axis.", "Only its likeliest places were calculated, so a lower one may have been missed. Only the nearest neighbours are listed, so longer bonds may be left out."], "caution": "Some of these results are doubtful; see the notes after them.", "values": {"host_band_gap_eV": 0.67, "stable_charges": [2, 1, 0], "further_charges_may_be_stable": true, "transition_levels": [{"charges": "+2/+1", "above_valence_band_eV": 0.64, "below_conduction_band_eV": 0.03, "kind": "shallow donor"}, {"charges": "+1/0", "above_valence_band_eV": 0.66, "below_conduction_band_eV": 0.01, "kind": "shallow donor"}], "formation_energy_with_fermi_level_at_valence_band_top_eV": {"+2": 1.09, "+1": 1.73, "0": 2.4}, "formation_energy_with_fermi_level_in_mid_gap_eV": 1.76, "growth_for_these_energies": {"favours_the_defect": "most", "chemical_potentials_from_elements_at_0_K_eV": {"Ca": 0.0}, "in_equilibrium_with": ["elemental Ca"]}, "opposite_growth": {"chemical_potentials_from_elements_at_0_K_eV": {"Ca": -0.83}, "in_equilibrium_with": ["solid SrSn from the Materials Project"], "adds_to_formation_energy_eV": 0.83}}, "structure": {"cell": {"a": 8.455, "b": 5.17, "c": 9.609}, "sites": [["Sr", "4c", 0.0211, 0.25, 0.1821], ["Ca", "4c", 0.1488, 0.25, 0.5714], ["Sn", "4c", 0.2652, 0.25, 0.8916]], "relaxed_in": "r²SCAN", "starting_structure": "a measured one from the Crystallography Open Database"}, "ground_state": {"method": "r²SCAN", "program": "our DFT code", "energy_above_hull_meV_per_atom": 0, "magnetic_order": "none"}, "notes_on_the_results": {"notes": ["Aligned by the mean electrostatic potential, HSE06's valence-band top lies 0.08 eV below r²SCAN's, and its conduction-band bottom 0.01 eV below r²SCAN's, whose gap is 0.59 eV with the supercell's settings. These values leave out spin–orbit coupling, which narrows the ground state's gap by 0.04 eV. Unless it is said below, a deep level stays put while those edges move, so its depth changes by that edge's shift.", "The level (+2/+1) is shallow: no deeper state of its electron was found by a search that began in PBEsol, and a hydrogen-like model with a calculated band mass of 0.27 free-electron masses binds it by roughly 0.028 eV. The level (+1/0) is shallow: no deeper state of its electron was found by a search that began in PBEsol, and a hydrogen-like model with a calculated band mass of 0.27 free-electron masses binds it by under 0.01 eV.", "At a charge of +2, it has 1 Ca at 2.93 Å, 4 Sn at 3.01 to 3.33 Å and 3 Sr at 3.20 to 3.29 Å.", "No run was made at a negative charge, since the search stops where PBEsol shows no level of the defect's own for more electrons, so such a state isn't ruled out.", "The remaining notes are on the crystal's structure and ground state.", "At its size, the gap in r²SCAN is typically 20 to 40% too narrow, by our tests, and can be under half the real one."], "on_the_method": {"known_error": "This sort of defect wasn't checked systematically, but donors' levels deeper than 0.1 eV were 0.4 eV from measured ones on average, and anion vacancies' 0.6 eV; formation energies were 0.5 eV off for Schottky and Frenkel pairs, nearly all in halides, and a like calculation of neutral oxygen vacancies was 0.8 eV off."}}, "run_times": {"this_property": ["Our DFT code, r²SCAN single point, 2 runs (12 atoms): 11 s (24 k-points) and 19 s (90 k-points) on 4 vCPUs (AMD EPYC).", "Our DFT code, HSE06 single point with band energies (12 atoms, 54 k-points, bands at 4 k-points): 2.5 min on 32 vCPUs (AMD EPYC).", "Our DFT code, r²SCAN single point with band energies (12 atoms, 54 k-points, bands at 4 k-points): 13 s on 4 vCPUs (AMD EPYC).", "Our DFT code, r²SCAN DFPT Γ-point phonons, permittivity and Born charges with their ground state (12 atoms, 90 k-points, further k-points of its own for the field's response): 2.3 min on 16 vCPUs (AMD EPYC).", "pydefect, finite-size charge corrections, 7 runs: 2 to 3 s each on 4 vCPUs (AMD EPYC), summing to 16 s.", "Its runs, timed or not, include those on the perfect crystal, and any on an element, but not those behind its hull of competing phases."]}}